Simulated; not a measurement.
{"formula": "Rb2WF6", "space_group": "P-3m1", "property": "refractive index and optical absorption", "method": {"name": "r²SCAN+U by independent particles, moved to HSE06's gap, without excitons, local fields, phonons or spin–orbit coupling", "program": "dft", "known_error": "We have no test on magnets, and in our tests on 54 other crystals with direct gaps over 1.2 eV, it missed the refractive index measured below the gap by 3% on average."}, "notes": ["Those differ slightly, which adds to the error of any difference between the runs, and can by itself fail a check.", "In a magnet one shift for all transitions is crude, and those within an ion's own shell, which colour many such crystals, are missing. If p, d or f levels of W form a band edge, spin–orbit coupling mixes them, which can brighten a weak or forbidden transition, though not one that parity forbids.", "Spin–orbit coupling, which is left out, may change the gap and this spectrum.", "The onsets share the error of HSE06's gap. In our one test on a magnet of a 4d or 5d metal HSE06's gap was about 2 eV wider than the measured one, and in 44 magnetic insulators of 3d metals it missed by 0.7 eV on average.", "The remaining notes are on the crystal's structure and ground state.", "The gap in r²SCAN+U may be too narrow, but a U on Mo or W can also open a gap in a crystal that is really a metal.", "The magnetic orders were compared without spin–orbit coupling, which is strong on W, and can change which is lowest.", "r²SCAN+U can choose the wrong magnetic order, or give one to a crystal that really has none."], "caution": "Some of these results are doubtful; see the notes after them.", "structure": {"cell": {"a": 6.005, "c": 4.82}, "sites": [["Rb", "2d", "1/3", "2/3", 0.2978], ["W", "1a", 0, 0, 0], ["F", "6i", 0.1574, 0.8426, 0.7686]], "relaxed_in": "r²SCAN+U (U = 3 eV on W)", "starting_structure": "a calculated one, made by putting other elements into a structure from the Materials Project or the Crystallography Open Database and relaxing it with the learned potential PET-OMat"}, "values": {"refractive_index_at_long_wavelengths": 1.55, "electronic_permittivity": 2.41, "refractive_index_at_589_nm": 1.57, "refractive_index_at_589_nm_by_polarisation": {"across c": 1.58, "along c": 1.55}, "birefringence_at_long_wavelengths": 0.025, "birefringence_at_589_nm": 0.036, "abbe_number": null, "onset_of_direct_absorption_at_1_per_μm_eV": 5.99, "onset_above_band_gap_eV": 4.03, "onset_of_direct_absorption_at_10_per_μm_eV": 6.32, "direct_absorption_at_589_nm_per_μm": 0.15, "efficiency_of_an_ideal_solar_cell_0.5_μm_thick_by_direct_absorption_percent": 1.1}, "ground_state": {"method": "r²SCAN+U", "program": "dft", "energy_above_hull_meV_per_atom": 0, "magnetic_order": "ferromagnetic", "kind_of_order_is_decided_in_this_method": false}, "notes_on_the_results": {"notes": ["Every transition is moved down by 0.25 eV, which makes the least direct gap 2.04 eV, as in HSE06. The band gap in HSE06 is 1.96 eV, and without phonons nothing is absorbed between the two.", "The transition across r²SCAN+U's least direct gap, at M, is forbidden or nearly so: its Kane energy 2|p|²/m is under 0.01 eV. No transition at that point up to 3.0 eV higher has a mean Kane energy of 1 eV.", "Direct absorption that is under 1 per μm, but can still matter in a thick piece, begins at the least direct gap of 2.04 eV.", "The polarisations' onsets lie close together: their spread, from where one reaches 1 per μm to where all do, is 0.01 eV.", "Up to 9 eV, the mean ε₂, smoothed by 0.1 eV, has peaks of 1.0 at 6.5 eV, 1.1 at 7.3 eV and 1.8 at 8.4 eV.", "Light of 589 nm lies above the direct gap, so the index there is the real part of a complex one, which we haven't tested and which can change fast with the wavelength. The mean index rises by 0.0055 from 656 to 486 nm, for an Abbe number of 105.0, which doesn't count, since the crystal absorbs at or near those wavelengths.", "Sunlight (AM1.5G) offers 15.5 mA/cm² above the band gap of 1.96 eV, of which a film 500 nm thick on a mirror, with no reflection at its front, absorbs 0.7 by direct transitions. With only the radiative loss of a perfect absorber with that gap, a film's efficiency would be 1.1%.", "The remaining notes are on the crystal's structure and ground state.", "The lowest calculated mixture of competing phases rests on the fitted energy of W, with which that metal's compounds are usually off by 0.1 eV for each of its atoms, and seldom by over 0.3. Alloys and other metal-rich compounds of W are left out in r²SCAN+U, and one of them might lower the mixture.", "The magnetic order is undecided, since the lowest states are too close to rank with confidence.", "The gap depends on the order: in r²SCAN+U and on the same k-points, another state, with opposed spins and no net moment, has a gap that is 0.06 eV wider."]}, "run_times": {"this_property": ["HSE06 single point with band energies (9 atoms, 60 k-points, bands at 3 k-points, spin-polarised): 23 s on 16 vCPUs (AMD EPYC).", "PBEsol+U single point, 2 runs (9 atoms, 18 k-points, spin-polarised): 3 to 5 s each on 4 vCPUs (Intel Xeon).", "PBEsol+U search for the lowest filling of the orbitals (9 atoms, 18 k-points, spin-polarised, light settings): 6 s on 4 vCPUs (AMD EPYC 9R45).", "HSE06 single point with band energies (9 atoms, 60 k-points, bands at 3 k-points, spin-polarised): 46 s on 16 vCPUs (Intel Xeon 6975P-C).", "r²SCAN+U single point with independent-particle optics (9 atoms, 252 k-points, 63-point k-mesh for the optics, 75 bands, k·p interpolation between the k-points, spin-polarised): 61 s on 4 vCPUs (Intel Xeon).", "r²SCAN+U single point with independent-particle optics (9 atoms, 252 k-points, 1 k-point for the optics, 20 empty bands, spin-polarised): 42 s on 4 vCPUs (Intel Xeon).", "Together these used 26 vCPU-minutes."]}}